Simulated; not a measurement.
{"formula": "La2MgCrO6", "space_group": "C2/m", "property": "band gap", "method": {"name": "HSE06, without phonons or spin–orbit coupling", "program": "dft", "known_error": "In our tests on 44 magnetic insulators of 3d metals, HSE06 missed the measured gap, mostly an edge of absorption, by 0.7 eV on average, and was usually too wide."}, "notes": ["Whether the gap is direct is judged in the zone of the magnetic cell, which is twice as large as the crystal's primitive cell and folds its bands.", "The remaining notes are on the crystal's structure and ground state.", "r²SCAN+U can choose the wrong magnetic order, or give one to a crystal that really has none."], "structure": {"cell": {"a": 9.568, "b": 5.434, "c": 5.515, "beta": 124.71}, "sites": [["La", "4i", 0.2502, 0, 0.7461], ["Mg", "2a", 0, 0, 0], ["Cr", "2d", 0, 0.5, 0.5], ["O", "4i", 0.2559, 0, 0.1812], ["O", "8j", 0.0397, 0.2575, 0.301]], "relaxed_in": "r²SCAN+U (U = 1 eV on Cr)", "starting_structure": "a calculated one from the Alexandria database"}, "values": {"band_gap_eV": 2.35, "gap_type": "direct", "least_direct_gap_eV": 2.35, "sizes_of_the_largest_moments_within_atomic_spheres_μB": {"Cr": 1.66}}, "ground_state": {"method": "r²SCAN+U", "program": "dft", "energy_above_hull_meV_per_atom": 0, "band_gap_eV": 0.74, "magnetic_order": "antiferromagnetic"}, "run_times": {"this_property": ["HSE06 single point with band energies (20 atoms, 32 k-points, bands at 1 k-point, spin-polarised): 68 s on 16 vCPUs (AMD EPYC)."]}}